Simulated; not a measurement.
{"formula": "ZrAgZn", "space_group": "C2/m", "property": "Bader charges", "method": {"name": "r²SCAN, with Bader's analysis of the density", "program": "our DFT code", "known_error": "In our tests on over 100 crystals, our DFT code's and VASP's mean charges of an element differed by 0.01 e in the median, and by about 0.3 e at most, in perchlorates, where our DFT code's match a calculation with all the electrons."}, "notes": ["A Bader charge is not an oxidation state: in a salt it's usually smaller, and in an alloy it also counts how the atoms share the space.", "Our own script averages the atoms' charges, and gives any maximum of the density on a bond between two like atoms of a non-metal or metalloid to those atoms.", "Electrons between the atoms, as in an electride, count as an atom's unless the density has a maximum there."], "values": {"mean_charges_e": {"Zr": 1.23, "Ag": -0.64, "Zn": -0.59}, "mean_basin_volumes_Å3": {"Zr": 16.7, "Ag": 20.7, "Zn": 17.1}}, "structure": {"cell": {"a": 10.819, "b": 3.284, "c": 7.521, "beta": 125.39}, "sites": [["Zr", "4i", 0.099, 0, 0.334], ["Ag", "4i", 0.3474, 0, 0.9547], ["Zn", "4i", 0.3677, 0, 0.3327]], "relaxed_in": "r²SCAN", "starting_structure": "a calculated one from the Alexandria database"}, "ground_state": {"method": "r²SCAN", "program": "our DFT code", "energy_above_hull_meV_per_atom": 68, "magnetic_order": "none"}, "notes_on_the_results": {"notes": ["The remaining notes are on the crystal's structure and ground state.", "Another structure of this formula, one from Alexandria in space group P6_3/mmc, lies 27 meV per atom below the crystal."]}, "run_times": {"this_property": ["Our DFT code, r²SCAN single point with Bader charges (6 atoms, 800 k-points): 58 s on 4 vCPUs (Intel Xeon)."]}}